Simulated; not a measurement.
{"formula": "V14CrIr", "space_group": "Cmmm", "property": "orbital make-up of the electronic states", "method": {"name": "r²SCAN, with Löwdin's projections of the states", "program": "our DFT code", "known_error": "In our tests on 61 crystals, our DFT code and VASP agreed within 0.05 eV on a centre and 1 point on a share nine times in ten, but another choice of orbitals often changes a share by 10 to 60% of itself, and typically moves a centre by 0.1 eV, or by 0.3 for an early metal's d and 0.7 for a metal's p."}, "notes": ["Our DFT code projects the states on free atoms' orbitals, made orthogonal by Löwdin's method, and our own script averages over energy, so counts and shares are approximate.", "A shell's centre is the mean energy of the middle 80% of its filled states, over all its element's atoms, and its marks are the means around their 10% and 90% points. Its count includes its share of the bonds, so a formally empty shell has one too.", "Energies are from the Fermi level, and states are counted down to −12 eV, or −17 for V 3d and Cr 3d. A shell may have gaps between its marks, so its centre is a mean and needn't be a level. Weight in a distant band can pull a mark far out, and the centre too.", "Densities of states are of both spins, and are converged to about 5%, except beside narrow peaks and in dips. Those at the Fermi level are averaged over about 0.1 eV, so beside a steep edge they take in its tail.", "The rest of the states lies in shells that aren't named, such as most elements' outer s, or in no orbital, as between the atoms. Most metals' empty p shells aren't projected on, so their neighbours' counts and shares take in part of that weight.", "These states are calculated without spin–orbit coupling, which would split Ir 5d.", "The remaining notes are on the crystal's structure and ground state.", "r²SCAN puts the magnetic metals Cr, Fe and Co too low in energy beside many of their compounds, so one that has been made can seem unstable, most of all where that element is among its competing phases.", "r²SCAN can give a metal moments that are too large, or that the real one lacks, and can choose the wrong order."], "structure": {"cell": {"a": 5.934, "b": 8.425, "c": 8.423}, "sites": [["V", "2a", 0, 0, 0], ["V", "2b", 0.5, 0, 0], ["V", "4e", 0.25, 0.25, 0], ["V", "4f", 0.25, 0.25, 0.5], ["V", "8n", 0, 0.2507, 0.2478], ["V", "8o", 0.2551, 0, 0.2511], ["Cr", "2c", 0.5, 0, 0.5], ["Ir", "2d", 0, 0, 0.5]], "relaxed_in": "r²SCAN", "starting_structure": "a guess, made by putting other elements into another crystal's structure, and relaxing or resizing it with learned potentials"}, "values": {"filled_shells": {"V 3d": {"electrons_per_atom": 4.0, "centre_eV": -1.43, "lower_mark_eV": -3.2, "upper_mark_eV": -0.3}, "Cr 3d": {"electrons_per_atom": 5.2, "centre_eV": -1.6, "lower_mark_eV": -3.3, "upper_mark_eV": -0.4}, "Ir 5d": {"electrons_per_atom": 7.8, "centre_eV": -4.07, "lower_mark_eV": -4.7, "upper_mark_eV": -2.1}}, "states_at_the_fermi_level_per_eV_per_atom": 1.17, "mean_states_per_eV_per_atom_in_ranges_from_the_fermi_level": {"−1.5 to 0 eV": 1.65, "−0.3 to 0 eV": 1.43, "0 to 0.3 eV": 1.03, "0 to 1.5 eV": 0.77}, "shares_at_the_fermi_level_percent": {"V 3d": 81, "Cr 3d": 5, "Ir 5d": 1, "the rest": 13}, "states_at_the_fermi_level_per_eV_per_atom_of_its_element": {"V 3d": 1.08, "Cr 3d": 0.86, "Ir 5d": 0.22}}, "ground_state": {"method": "r²SCAN", "program": "our DFT code", "energy_above_hull_meV_per_atom": 14, "magnetic_order": "ferrimagnetic"}, "notes_on_the_results": {"notes": ["Within 1.5 eV of the Fermi level the density of states, per eV and atom and averaged over about 0.1 eV, is highest (1.80) at −0.45 eV. It stays above half of that from −1.63 to +0.28 eV, which reaches beyond those 1.5 eV. Within 1.5 eV of the Fermi level it is lowest (0.50) at +0.55 eV."]}, "run_times": {"this_property": ["Our DFT code, r²SCAN single point with density of states (16 atoms, 320 k-points, 1,568-point k-mesh for the density of states, spin-polarised): 2.1 min on 16 vCPUs (AMD EPYC)."]}}